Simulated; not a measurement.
{"formula": "CaCr2O7", "space_group": "P2_1", "property": "relaxed structure and formation energy", "method": {"name": "r²SCAN", "program": "dft", "known_error": "On oxides and halides in our tests, it missed measured formation enthalpies by 0.07 eV per atom and volumes by 1% on average. Its competing phases and elements may have used any of our builds. Put on one zero, their energies agreed within 0.13 meV per atom in nine of ten, but about one magnetic run in fifty ended in another state."}, "notes": ["A learned potential took the relaxation's first steps, and DFT finished it. No distortion of lower symmetry was looked for, except any that an order of spins or orbitals brings, so the crystal may be unstable against one.", "The hull is built from a list of measured and predicted phases of these elements, in the same method. Most of those were relaxed by a learned potential and then loosely by DFT, which in a few left the potential's cell as it was.", "In our tests the cohesive energies of 22 transition metals missed by 0.4 eV per atom on average, and a compound carries its elements' errors in proportion.", "A label such as Cr1 counts that element's sites, in the structure's order.", "The formation energy is relative to fcc Ca, antiferromagnetic bcc Cr and O₂ molecules.", "In a chromate or an alkali metal's vanadate, the gap in r²SCAN can be too wide, as four were by 15 to 23% in our tests."], "values": {"formation_energy_eV_per_atom": -2.147, "energy_above_hull_meV_per_atom": 41, "cohesive_energy_eV_per_atom": 5.04, "band_gap_eV": 2.53, "gap_is_direct": false, "least_direct_gap_eV": 2.55, "density_g_per_cm3": 2.49, "volume_Å3_per_atom": 17.04, "magnetic_order": "none", "dimensions_of_bonding": 3, "is_polar": true, "nearest_neighbours_Å": {"Cr–O": 1.57, "Ca–O": 2.28}, "neighbours": {"Ca": "7 O at 2.28 to 2.51 Å [CaO₇ pentagonal bipyramid]", "Cr1 and Cr2": "4 O at 1.57 to 1.80 Å [CrO₄ tetrahedron, uneven bonds, angles 105 to 112°]", "O1, O2 and O7": "1 Cr at 1.60 to 1.62 Å and 1 Ca at 2.28 to 2.42 Å", "O3 and O4": "1 Cr at 1.63 Å and 2 Ca at 2.37 to 2.51 Å", "O5": "1 Cr at 1.57 Å", "O6": "2 Cr at 1.71 and 1.80 Å (132° apart)"}, "shortest_distances_of_other_pairs_Å": {"Ca–Cr": 3.14, "Cr–Cr": 3.21, "Ca–Ca": 4.0}, "lowest_mixture_of_other_formulas": [{"formula": "CaCrO4", "space_group": "I4_1/amd", "share_of_atoms": 0.6, "formation_energy_eV_per_atom": -2.529, "structure_is_from": "the Materials Project"}, {"formula": "Cr5O12", "space_group": "Pbcn", "share_of_atoms": 0.34, "formation_energy_eV_per_atom": -1.969, "structure_is_from": "the Materials Project"}, {"formula": "O2", "space_group": "C2/m", "share_of_atoms": 0.06, "formation_energy_eV_per_atom": -0.028, "structure_is_from": "the Materials Project"}], "energy_above_that_mixture_meV_per_atom": 41}, "structure": {"cell": {"a": 6.745, "b": 7.249, "c": 7.215, "beta": 104.95}, "sites": [["Ca", "2a", 0.1295, 0, 0.0324], ["Cr", "2a", 0.2485, 0.9132, 0.571], ["Cr", "2a", 0.3527, 0.4981, 0.0871], ["O", "2a", 0.1093, 0.9855, 0.7079], ["O", "2a", 0.1745, -0.0011, 0.357], ["O", "2a", 0.198, 0.3215, 0.0368], ["O", "2a", 0.2018, 0.6773, 0.0515], ["O", "2a", 0.2496, 0.6967, 0.5658], ["O", "2a", 0.494, 0.4908, 0.32], ["O", "2a", 0.4921, 0.0022, 0.0467]], "relaxed_in": "r²SCAN", "before_relaxation": {"source": "a calculated one from the Alexandria database", "space_group": "P2_1", "cell": {"a": 6.876, "b": 7.375, "c": 7.3, "beta": 104.99}, "sites": [["Ca", "2a", 0.1323, 0, 0.0287], ["Cr", "2a", 0.2537, 0.9188, 0.5678], ["Cr", "2a", 0.3491, 0.498, 0.0876], ["O", "2a", 0.1159, 0.9927, 0.7054], ["O", "2a", 0.1807, 0.005, 0.3528], ["O", "2a", 0.1943, 0.3219, 0.0368], ["O", "2a", 0.1991, 0.6775, 0.0508], ["O", "2a", 0.2494, 0.7023, 0.5612], ["O", "2a", 0.4888, 0.491, 0.3219], ["O", "2a", 0.4948, 0.0013, 0.0455]]}}, "notes_on_the_results": {"notes": ["Through its 7 O, Ca shares edges with 2 Ca and 1 Cr, and corners with 5 Cr. Through its 4 O, Cr1 shares corners with 2 Ca and 1 Cr (Cr–O–Cr 132°). Through its 4 O, Cr2 shares an edge with 1 Ca, and corners with 3 Ca and 1 Cr (Cr–O–Cr 132°).", "No moments survive from a start with parallel spins.", "The band gap is indirect, from Γ to the zone-boundary point k = (0.5, 0, 0). The least direct gap lies at the zone-boundary point k = (0.5, 0, 0). Here k is in the reciprocal axes of the conventional cell."]}, "run_times": {"relaxation_and_ground_state": ["The learned potential PET-OMat, first guess at the structure, which DFT may not use (20 atoms): 12 s on 4 vCPUs (AMD EPYC).", "r²SCAN single point (20 atoms, 30 k-points, spin-polarised): 37 s on 4 vCPUs (AMD EPYC).", "r²SCAN single point (20 atoms, 120 k-points): 13 s on 16 vCPUs (AMD EPYC).", "r²SCAN relaxation (20 atoms, 30 k-points, 7 steps): 29 s on 16 vCPUs (AMD EPYC).", "r²SCAN single point with band energies, 2 runs (20 atoms, 30 k-points): 13 s (bands at 34 k-points) and 25 s (bands at 89 k-points) on 16 vCPUs (AMD EPYC).", "Together these used 25 vCPU-minutes."]}}